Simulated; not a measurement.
{"material": "amorphous Sn₇₇Si₂₃ oxide", "family": "amorphous oxide semiconductors", "design": {"base": "Sn", "second": "Si", "second_percent": 23, "third": null, "third_percent": 0, "fourth": null, "fourth_percent": 0}, "nominal_atomic_percent": {"O": 66.67, "Si": 7.67, "Sn": 25.67}, "method": "One cell of this glass, which learned potentials quenched from the melt and DFT then relaxed. One cell's values scatter about the glass's. Springs kept the hot anions from pairing. So fast a quench leaves more disorder than a real glass has, and the composition may really crystallise or unmix. VASP then calculated the cells in r²SCAN+rVV10 at one k-point, without spin. A cell counts as relaxed if no force is over 0.15 eV/Å. A learned potential proposes how the ions follow a strain or a field, and directions in which it slides are pinned. That can leave one cell's modulus a fifth too high. The moduli are Voigt's averages, an upper bound. Neighbours are counted within 1.32 times the cation's usual distance to its three nearest anions, and their means are over the cations. The mean bond length averages each kind of bond's median. The formation energy is from the elements' crystals and molecules, whose runs had their own cutoff and k-meshes, with no correction. The electrons' responses are plain r²SCAN's. ε∞ is from our DFT code, by perturbation theory on a 3×3×3 mesh, with the cells as VASP had relaxed them. The ions' part of κ is VASP's, with Born charges from a finite field at one k-point. The spectrum is VASP's, of independent electrons on a 3×3×3 mesh, with the empty bands raised by HSE06's shift. Tauc's line is fitted where α is 30,000 to 200,000 per cm, and no gap is given where it ends well below the cells' lowest transitions. The index is at 633 nm, from our DFT code's ε∞, with that spectrum's dispersion.", "check_against_measurements": {"summary": "Against measurements on dense films and bulk glasses of oxides and oxynitrides, this method's mean error, and its root-mean-square error in a change, were: density 1% low and 5% (45 cases); Young's modulus 18% low and 21% (29 cases); index 1% high and 3% (34 cases); dielectric constant κ 3% low and 37% (76 cases); Tauc gap 13% low and 23% (31 cases, and 1 with no value). Over amorphous materials of all sorts, they were 1% high and 2% for 50 bond lengths, and 1% high and 13% for 53 coordination numbers. No formation energy or thermal conductivity was compared. Those cases had ε∞ from VASP's finite field at one k-point, so the index and κ with our DFT code's ε∞ haven't been compared with measurements.", "properties": {"density": {"bar": "met", "least_change_taken_as_resolved": "12%"}, "Young's modulus": {"bar": "missed, with an error in a change of 21% (23% among films), against a bar of 11% and 64% for predicting no change", "least_change_taken_as_resolved": "26%"}, "refractive index": {"bar": "missed, with an error in a change of 4.1% among films, against a bar of 3.5% and 19% for predicting no change", "least_change_taken_as_resolved": "7%"}, "dielectric constant κ": {"bar": "missed, with an error in a change of 37% (45% among films), against a bar of 15% and 90% for predicting no change", "least_change_taken_as_resolved": "57%"}, "mean bond length": {"bar": "missed, with an error in a change of 2.7% among films, against a bar of 2% and 22% for predicting no change", "least_change_taken_as_resolved": "4%"}, "mean coordination number": {"bar": "missed, with an error in a change of 13% (15% among films), against a bar of 10% and 69% for predicting no change", "least_change_taken_as_resolved": "17%"}}}, "atoms_in_the_cell": {"O": 68, "Si": 8, "Sn": 26}, "density_g_per_cm3": 5.454, "youngs_modulus_gpa": 95.678, "mean_coordination": 5.353, "mean_bond_length_angstrom": 1.985, "formation_energy_ev_per_atom": -1.987, "static_dielectric_constant": 12.229, "refractive_index": 1.957, "tauc_gap_ev": 2.734, "bulk_modulus_gpa": 64.432, "shear_modulus_gpa": 38.195, "electronic_dielectric_constant": 3.679, "hse06_gap_between_levels_at_gamma_ev": 2.394, "failures": [], "structure_from_the_learned_potential": {"cubic_cell_side_angstrom": 11.042, "positions_angstrom": {"O": [[2.092, 3.178, 9.775], [0.672, 3.026, 1.296], [8.514, 10.864, 9.626], [1.509, 5.345, 10.706], [8.942, 8.388, 1.584], [9.239, 4.911, 8.731], [0.323, 6.689, 2.106], [10.737, 6.893, 7.007], [1.619, 0.856, 10.795], [8.343, 6.102, 6.274], [1.07, 5.358, 4.625], [7.308, 8.977, 10.776], [7.467, 1.746, 3.177], [3.997, 5.971, 4.207], [7.562, 8.281, 4.856], [2.16, 7.726, 4.968], [9.339, 4.577, 3.839], [3.689, 0.612, 6.506], [4.262, 6.403, 10.345], [7.716, 2.466, 8.653], [6.85, 5.804, 4.177], [5.918, 3.703, 3.131], [3.08, 6.764, 7.462], [2.003, 0.861, 8.196], [6.723, 5.667, 0.993], [3.54, 5.097, 1.856], [10.088, 5.276, 0.16], [8.568, 0.323, 7.021], [4.205, 2.065, 1.288], [6.502, 0.037, 5.543], [5.38, 7.624, 1.794], [3.559, 9.881, 0.631], [6.341, 1.309, 0.028], [8.282, 3.246, 0.534], [1.164, 0.721, 5.19], [5.312, 2.698, 6.771], [1.148, 2.993, 3.771], [10.122, 2.455, 9.618], [1.094, 0.665, 2.485], [2.577, 7.847, 2.198], [4.016, 1.414, 9.739], [7.382, 6.401, 9.583], [10.081, 9.593, 6.326], [7.983, 2.909, 6.015], [9.877, 7.687, 9.918], [8.856, 0.377, 1.144], [0.22, 9.17, 0.864], [5.026, 3.676, 10.483], [8.893, 10.556, 3.718], [5.39, 10.734, 2.961], [9.938, 1.893, 3.015], [4.786, 8.587, 4.284], [1.36, 9.853, 7.045], [10.225, 7.544, 4.512], [10.692, 4.074, 6.432], [8.005, 8.628, 7.728], [1.781, 7.955, 10.172], [10.954, 10.18, 9.562], [0.52, 9.594, 3.952], [2.742, 3.135, 6.266], [5.82, 6.919, 6.405], [5.364, 8.373, 9.33], [3.064, 9.807, 8.987], [3.871, 9.364, 6.633], [4.389, 1.719, 4.489], [2.98, 10.417, 3.788], [5.88, 0.143, 8.247], [10.753, 1.761, 7.116]], "Si": [[8.781, 0.799, 2.747], [4.951, 2.08, 10.87], [2.421, 1.564, 9.605], [1.454, 10.931, 3.857], [0.45, 2.169, 2.601], [7.1, 6.857, 5.446], [2.841, 10.514, 7.491], [3.998, 2.185, 6.024]], "Sn": [[4.663, 10.47, 4.996], [0.243, 3.716, 10.62], [10.48, 8.431, 2.743], [2.149, 6.289, 3.293], [6.096, 7.322, 10.952], [0.553, 8.388, 5.858], [8.987, 6.907, 8.172], [5.422, 1.686, 2.763], [6.846, 9.699, 8.956], [9.368, 3.178, 7.689], [3.473, 7.783, 9.047], [0.317, 6.951, 0.102], [10.253, 5.66, 5.24], [3.407, 4.707, 10.94], [0.935, 2.66, 5.676], [7.652, 3.722, 4.173], [4.071, 9.126, 2.372], [5.368, 5.702, 2.693], [9.343, 9.5, 10.97], [8.248, 9.959, 5.565], [1.79, 9.938, 10.763], [10.631, 10.917, 7.753], [6.824, 1.449, 7.09], [8.159, 4.966, 10.711], [3.986, 7.374, 5.778], [8.247, 1.603, 10.51]]}}, "structure_relaxed_by_dft": {"cubic_cell_side_angstrom": 11.023, "positions_angstrom": {"O": [[2.081, 3.19, 9.729], [0.636, 3.005, 1.264], [8.489, 10.844, 9.62], [1.501, 5.35, 10.699], [8.903, 8.346, 1.573], [9.257, 4.899, 8.731], [0.307, 6.701, 2.131], [10.726, 6.885, 7.011], [1.609, 0.875, 10.766], [8.325, 6.081, 6.282], [1.062, 5.326, 4.627], [7.288, 8.949, 10.757], [7.459, 1.713, 3.184], [3.997, 5.954, 4.203], [7.543, 8.259, 4.86], [2.16, 7.698, 4.95], [9.334, 4.556, 3.822], [3.69, 0.613, 6.482], [4.245, 6.382, 10.313], [7.691, 2.469, 8.648], [6.845, 5.785, 4.173], [5.922, 3.694, 3.092], [3.04, 6.773, 7.446], [1.992, 0.858, 8.168], [6.714, 5.657, 0.993], [3.534, 5.075, 1.852], [10.062, 5.277, 0.185], [8.568, 0.342, 7.012], [4.164, 2.05, 1.284], [6.501, 0.014, 5.544], [5.365, 7.614, 1.773], [3.53, 9.874, 0.634], [6.329, 1.306, 0.072], [8.255, 3.238, 0.548], [1.134, 0.739, 5.177], [5.307, 2.705, 6.766], [1.198, 2.984, 3.726], [10.101, 2.44, 9.602], [1.085, 0.645, 2.469], [2.578, 7.813, 2.183], [4.008, 1.418, 9.711], [7.365, 6.381, 9.551], [10.086, 9.581, 6.327], [7.966, 2.913, 5.999], [9.859, 7.682, 9.906], [8.866, 0.367, 1.152], [0.2, 9.181, 0.885], [5.027, 3.67, 10.479], [8.9, 10.496, 3.717], [5.38, 10.716, 2.934], [9.931, 1.878, 3.044], [4.786, 8.568, 4.271], [1.392, 9.832, 7.011], [10.188, 7.536, 4.521], [10.659, 4.079, 6.415], [7.981, 8.62, 7.698], [1.765, 7.949, 10.163], [10.942, 10.162, 9.533], [0.531, 9.561, 3.953], [2.737, 3.134, 6.253], [5.801, 6.884, 6.409], [5.344, 8.357, 9.297], [3.061, 9.799, 8.975], [3.903, 9.35, 6.626], [4.41, 1.724, 4.474], [2.973, 10.397, 3.797], [5.863, 0.16, 8.248], [10.747, 1.784, 7.099]], "Si": [[8.78, 0.775, 2.759], [4.935, 2.072, 10.856], [2.412, 1.575, 9.571], [1.444, 10.911, 3.856], [0.454, 2.157, 2.581], [7.084, 6.833, 5.449], [2.866, 10.495, 7.471], [3.999, 2.192, 6.006]], "Sn": [[4.669, 10.459, 4.97], [0.232, 3.729, 10.578], [10.416, 8.439, 2.76], [2.141, 6.263, 3.293], [6.078, 7.302, 10.916], [0.565, 8.361, 5.856], [8.98, 6.899, 8.164], [5.421, 1.684, 2.731], [6.824, 9.686, 8.939], [9.346, 3.173, 7.677], [3.45, 7.777, 9.037], [0.313, 6.951, 0.133], [10.223, 5.655, 5.23], [3.393, 4.691, 10.918], [0.933, 2.697, 5.635], [7.647, 3.704, 4.151], [4.059, 9.108, 2.364], [5.363, 5.697, 2.686], [9.317, 9.486, 10.957], [8.245, 9.924, 5.589], [1.764, 9.939, 10.743], [10.679, 10.924, 7.724], [6.814, 1.45, 7.074], [8.145, 4.959, 10.7], [3.981, 7.367, 5.772], [8.234, 1.599, 10.499]]}}, "run_times": ["r²SCAN response to a field in our DFT code, 4 runs (99 to 102 atoms): 28 to 37 s each on one H100."]}